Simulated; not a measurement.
{"material": "amorphous Ti₀.₆Hf₀.₄O₂ on Si", "family": "amorphous insulators on silicon, germanium and other cubic channels", "design": {"channel": "Si", "host": "Ti", "guest": "Hf", "share": 0.4, "nitrogen": 0}, "what": "one periodic stack of amorphous Ti₀.₆Hf₀.₄O₂ and Si(001), with two interfaces", "formula": "Hf15Ti23O92Si88", "method": "A stack is periodic, with two abrupt interfaces on Si(001), and has no native oxide, interlayer, hydrogen or fixed charge. The insulator has just enough extra anions to take the electrons of the faces' cut bonds. The insulator was melted and quenched between the faces by the learned potential PET-MAD, with every mass set to 25 u, under restraints that keep the channel whole, its back bonds free of anions, the anions apart and the film unpolarised. Then r²SCAN relaxed it for up to about eight steps at one k-point, with the channel's inner planes held, and lined up the two sides by the potentials at their atoms. The insulator's edges are medians over 6 cells of the glass alone, which PET-MAD quenched and r²SCAN relaxed. They are from PBE0 with 1/ε∞ of exact exchange, in one snapshot of PET-MAD's zero-point and 300 K vibrations. The channel's edges are HSE06's at r²SCAN's lattice, with the valence edge raised as spin–orbit coupling raises r²SCAN's. The code is our DFT code, but for the channel's lattice and spin–orbit shift and the glass's ε∞, which are VASP's.", "check_against_measurements": {"summary": "This method failed its check, against internal photoemission from one group on 12 channels and photoemission from seven groups on silicon. Between channels, a change in the insulator's conduction edge over the channel's valence edge was 0.68 eV off (root mean square), where 0.5 was allowed and predicting no change gives 0.70. A change of insulator was 0.69 eV off for electrons, against 0.64, and 0.87 for holes, against 0.92. Without silica, both were about twice as far off as predicting no change. Against internal photoemission, the conduction edges of insulators other than silica lay 0.5 eV too low on silicon, on average, and 0.5 eV too high on germanium. Barriers for holes were 0.7 eV too high on average, and Al₂O₃'s and HfO₂'s on silicon 0.9 to 2.3 eV too high. Nine of the alloy channels weren't compared, SiGe among them. The channel's gap, which the barrier for electrons subtracts, is unchecked, as are the density, the permittivity and the bonds.", "properties": {}}, "caveats": ["The potential feels no long-range field, and it sets where the ions near the interface end up, and so the interface's dipole. Melting eight pairs again in r²SCAN moved their mean barriers by up to 0.7 eV, and the standard errors leave that out.", "A stack has a gap if r²SCAN gives it over 0.3 eV at its one k-point. The others are averaged in, and the mean is unsound if they are the majority.", "By our own rule, a cell is partly crystallised if its cations' strongest Bragg peak is over half a perfect crystal's. Glassy ones have 0.15 to 0.4 of it, and some lie between.", "The hybrid's gaps of these glasses can miss those of real films by about 2 eV either way. Silica's is 9.9 eV against a measured 8.9 (Afanas'ev and Stesmans, 2000)."], "against_photoemission": "This very pair wasn't compared. In the check's TiO₂ on Si, the barrier for holes is 1.13 eV above one group's measured value. This design may miss by another amount.", "this_stack": {"electron_barrier_ev": 0.255, "hole_barrier_ev": 3.541, "r2scan_gap_at_one_k_point_ev": 0.359}, "mean_of_all_stacks": {"electron_barrier_ev": 0.3, "hole_barrier_ev": 3.497, "percent_with_a_gap": 60.0}, "partly_crystallised": false, "strongest_bragg_peak_of_the_cations": 0.204, "mean_atom_of_the_channel_faces": {"bonds_to_insulator_anions": 2.0, "bonds_to_insulator_cations": 0.0, "bonds_along_the_face": 0.0, "share_with_under_four_bonds": 0.0}, "largest_force_left_ev_angstrom": 0.092, "quench_ps": 14.1, "structure_from_learned_potential": {"lattice_angstrom": [[10.88, 0.0, 0.0], [0.0, 10.88, 0.0], [0.0, 0.0, 31.341]], "sites_fractional": [["Si", 0.9687, 0.9836, 0.4348], ["Si", 0.2707, 0.2661, 0.431], ["Si", 0.0387, 0.5026, 0.4396], ["Si", 0.2258, 0.7264, 0.431], ["Si", 0.5321, 0.0189, 0.437], ["Si", 0.7292, 0.2376, 0.4357], ["Si", 0.471, 0.4785, 0.4333], ["Si", 0.7698, 0.7639, 0.4349], ["Si", 0.1305, 0.3733, 0.3882], ["Si", 0.3813, 0.1179, 0.3928], ["Si", 0.1185, 0.8767, 0.3923], ["Si", 0.3715, 0.6231, 0.3891], ["Si", 0.6207, 0.3752, 0.3917], ["Si", 0.8703, 0.1293, 0.3912], ["Si", 0.6287, 0.8733, 0.3914], ["Si", 0.8793, 0.6113, 0.3968], ["Si", 0.9988, 0.2494, 0.3476], ["Si", 0.2495, 0.9983, 0.3491], ["Si", 0.9957, 0.7453, 0.3493], ["Si", 0.2503, 0.5, 0.3452], ["Si", 0.4988, 0.248, 0.3477], ["Si", 0.7497, 0.0006, 0.3471], ["Si", 0.5002, 0.7508, 0.3481], ["Si", 0.7507, 0.4989, 0.3495], ["Si", 0.125, 0.125, 0.3037], ["Si", 0.375, 0.375, 0.3037], ["Si", 0.125, 0.625, 0.3037], ["Si", 0.375, 0.875, 0.3037], ["Si", 0.625, 0.125, 0.3037], ["Si", 0.875, 0.375, 0.3037], ["Si", 0.625, 0.625, 0.3037], ["Si", 0.875, 0.875, 0.3037], ["Si", 0.0, 0.0, 0.2604], ["Si", 0.25, 0.25, 0.2604], ["Si", 0.0, 0.5, 0.2604], ["Si", 0.25, 0.75, 0.2604], ["Si", 0.5, 0.0, 0.2604], ["Si", 0.75, 0.25, 0.2604], ["Si", 0.5, 0.5, 0.2604], ["Si", 0.75, 0.75, 0.2604], ["Si", 0.125, 0.375, 0.217], ["Si", 0.375, 0.125, 0.217], ["Si", 0.125, 0.875, 0.217], ["Si", 0.375, 0.625, 0.217], ["Si", 0.625, 0.375, 0.217], ["Si", 0.875, 0.125, 0.217], ["Si", 0.625, 0.875, 0.217], ["Si", 0.875, 0.625, 0.217], ["Si", 0.0, 0.25, 0.1736], ["Si", 0.25, 0.0, 0.1736], ["Si", 0.0, 0.75, 0.1736], ["Si", 0.25, 0.5, 0.1736], ["Si", 0.5, 0.25, 0.1736], ["Si", 0.75, 0.0, 0.1736], ["Si", 0.5, 0.75, 0.1736], ["Si", 0.75, 0.5, 0.1736], ["Si", 0.125, 0.125, 0.1302], ["Si", 0.375, 0.375, 0.1302], ["Si", 0.125, 0.625, 0.1302], ["Si", 0.375, 0.875, 0.1302], ["Si", 0.625, 0.125, 0.1302], ["Si", 0.875, 0.375, 0.1302], ["Si", 0.625, 0.625, 0.1302], ["Si", 0.875, 0.875, 0.1302], ["Si", 0.9964, 0.9993, 0.0861], ["Si", 0.2498, 0.2496, 0.0857], ["Si", 0.0011, 0.4936, 0.0853], ["Si", 0.2488, 0.7526, 0.0866], ["Si", 0.5003, 0.9962, 0.0856], ["Si", 0.7519, 0.2518, 0.0863], ["Si", 0.4988, 0.5004, 0.0865], ["Si", 0.7511, 0.7511, 0.0856], ["Si", 0.1251, 0.3683, 0.0393], ["Si", 0.3683, 0.1166, 0.0429], ["Si", 0.1165, 0.8699, 0.0429], ["Si", 0.3766, 0.6304, 0.0435], ["Si", 0.6246, 0.3752, 0.0433], ["Si", 0.8741, 0.1257, 0.0419], ["Si", 0.6273, 0.8745, 0.0401], ["Si", 0.8728, 0.619, 0.0433], ["Si", 0.0193, 0.2175, 0.9954], ["Si", 0.2238, 0.0064, 0.9991], ["Si", 0.0168, 0.7184, 0.9997], ["Si", 0.2343, 0.5232, 0.0016], ["Si", 0.515, 0.2271, 0.0039], ["Si", 0.7276, 0.0269, 0.9978], ["Si", 0.5182, 0.732, 0.9971], ["Si", 0.7251, 0.5225, 0.9991], ["O", 0.1301, 0.6206, 0.4487], ["O", 0.7334, 0.251, 0.9018], ["O", 0.3715, 0.3707, 0.4457], ["Ti", 0.2708, 0.4185, 0.6018], ["O", 0.5, 0.858, 0.8582], ["O", 0.9943, 0.5022, 0.6989], ["O", 0.1188, 0.3734, 0.6224], ["O", 0.6029, 0.3555, 0.5414], ["Ti", 0.1569, 0.7315, 0.8311], ["O", 0.3272, 0.22, 0.7177], ["O", 0.2409, 0.2573, 0.9193], ["O", 0.6193, 0.1989, 0.6788], ["Hf", 0.0575, 0.8937, 0.7262], ["O", 0.7784, 0.004, 0.9495], ["Ti", 0.7617, 0.8754, 0.7522], ["O", 0.7844, 0.3061, 0.4782], ["O", 0.3723, 0.3223, 0.6296], ["O", 0.1277, 0.6217, 0.9889], ["O", 0.3236, 0.863, 0.6269], ["O", 0.2577, 0.7828, 0.8706], ["O", 0.0902, 0.596, 0.8723], ["O", 0.7722, 0.4816, 0.9519], ["O", 0.2986, 0.7934, 0.469], ["O", 0.1473, 0.7513, 0.7023], ["O", 0.1652, 0.5622, 0.7968], ["Ti", 0.1518, 0.4598, 0.8474], ["O", 0.9732, 0.248, 0.9475], ["Ti", 0.3682, 0.8725, 0.5138], ["O", 0.5008, 0.4189, 0.6929], ["O", 0.4416, 0.9055, 0.7051], ["O", 0.096, 0.7585, 0.6154], ["Hf", 0.6763, 0.8439, 0.8425], ["O", 0.4057, 0.5281, 0.5689], ["O", 0.4715, 0.7802, 0.9513], ["O", 0.4852, 0.9571, 0.4808], ["O", 0.786, 0.1863, 0.5561], ["O", 0.918, 0.6543, 0.6484], ["Ti", 0.5756, 0.8354, 0.6732], ["Hf", 0.0498, 0.1988, 0.6279], ["O", 0.9013, 0.7744, 0.7375], ["Hf", 0.4782, 0.3878, 0.8309], ["O", 0.7154, 0.7253, 0.4814], ["O", 0.0339, 0.2, 0.5564], ["Hf", 0.3881, 0.7001, 0.5972], ["O", 0.6558, 0.0328, 0.8598], ["O", 0.0113, 0.8112, 0.8583], ["O", 0.9587, 0.9111, 0.6687], ["Ti", 0.5377, 0.5042, 0.5354], ["O", 0.6192, 0.6241, 0.988], ["Hf", 0.7087, 0.4245, 0.896], ["O", 0.8344, 0.5381, 0.8649], ["O", 0.1182, 0.3218, 0.768], ["Ti", 0.4468, 0.2529, 0.6779], ["O", 0.029, 0.4209, 0.4837], ["Hf", 0.843, 0.6117, 0.7113], ["O", 0.8387, 0.4516, 0.5764], ["O", 0.7204, 0.6891, 0.8071], ["Ti", 0.3326, 0.5959, 0.7544], ["Ti", 0.7385, 0.0911, 0.6692], ["O", 0.042, 0.0599, 0.7655], ["O", 0.9588, 0.7458, 0.9532], ["Ti", 0.3616, 0.3664, 0.924], ["O", 0.663, 0.4212, 0.8268], ["Ti", 0.7837, 0.581, 0.6063], ["O", 0.2322, 0.3705, 0.5455], ["Ti", 0.7677, 0.333, 0.5372], ["O", 0.0542, 0.3334, 0.859], ["Hf", 0.1827, 0.9117, 0.5836], ["O", 0.5979, 0.8721, 0.7768], ["O", 0.1953, 0.2203, 0.473], ["Ti", 0.4789, 0.0507, 0.8434], ["Hf", 0.372, 0.8724, 0.909], ["O", 0.1027, 0.8423, 0.7889], ["Hf", 0.0103, 0.9818, 0.8244], ["O", 0.1405, 0.062, 0.8573], ["O", 0.323, 0.742, 0.7862], ["O", 0.8245, 0.9214, 0.8051], ["O", 0.3995, 0.0495, 0.8914], ["O", 0.8753, 0.8684, 0.4427], ["Ti", 0.1159, 0.3008, 0.5159], ["O", 0.523, 0.4276, 0.8939], ["O", 0.661, 0.9525, 0.6448], ["Ti", 0.5784, 0.5546, 0.6994], ["O", 0.27, 0.9382, 0.9568], ["O", 0.2718, 0.9911, 0.5351], ["Ti", 0.7689, 0.092, 0.8992], ["O", 0.4225, 0.0987, 0.6496], ["O", 0.4997, 0.797, 0.5501], ["O", 0.387, 0.9946, 0.7947], ["O", 0.6328, 0.127, 0.4489], ["O", 0.7707, 0.0119, 0.7216], ["Ti", 0.0787, 0.4705, 0.7511], ["Hf", 0.903, 0.0536, 0.5379], ["O", 0.2691, 0.7653, 0.5534], ["O", 0.4626, 0.2884, 0.9609], ["O", 0.6524, 0.6005, 0.5629], ["O", 0.7596, 0.9471, 0.5314], ["O", 0.7174, 0.5418, 0.6589], ["Hf", 0.9231, 0.6916, 0.895], ["O", 0.5298, 0.7065, 0.6406], ["Hf", 0.1159, 0.6153, 0.6643], ["O", 0.7665, 0.778, 0.8904], ["Ti", 0.316, 0.9929, 0.6661], ["O", 0.4149, 0.4796, 0.7817], ["O", 0.5167, 0.5358, 0.4787], ["O", 0.9156, 0.0852, 0.8731], ["Ti", 0.1641, 0.174, 0.7352], ["O", 0.9184, 0.5324, 0.7728], ["O", 0.1204, 0.108, 0.9836], ["O", 0.2069, 0.0036, 0.7125], ["O", 0.177, 0.0574, 0.6263], ["Ti", 0.7731, 0.5389, 0.8051], ["O", 0.8081, 0.7504, 0.5871], ["O", 0.4581, 0.6606, 0.7229], ["Ti", 0.4313, 0.866, 0.7652], ["O", 0.6977, 0.5292, 0.742], ["O", 0.0795, 0.2131, 0.6908], ["Hf", 0.0831, 0.192, 0.8971], ["O", 0.6164, 0.1252, 0.9891], ["O", 0.2981, 0.4862, 0.9564], ["Hf", 0.6829, 0.7889, 0.5391], ["O", 0.2154, 0.5239, 0.7167], ["O", 0.8751, 0.1528, 0.6399], ["O", 0.2671, 0.5808, 0.6288], ["O", 0.6925, 0.757, 0.7049], ["O", 0.9854, 0.0451, 0.4818], ["O", 0.4779, 0.2123, 0.8265], ["O", 0.3095, 0.4243, 0.8623], ["Ti", 0.9427, 0.8196, 0.6227], ["O", 0.9932, 0.9385, 0.5772]]}, "structure_after_r2scan": {"lattice_angstrom": [[10.88, 0.0, 0.0], [0.0, 10.88, 0.0], [0.0, 0.0, 31.341]], "sites_fractional": [["Si", 0.9698, 0.9862, 0.4354], ["Si", 0.2744, 0.2714, 0.4305], ["Si", 0.0408, 0.5069, 0.4393], ["Si", 0.2264, 0.729, 0.4311], ["Si", 0.5332, 0.0257, 0.4357], ["Si", 0.7297, 0.2405, 0.4345], ["Si", 0.4728, 0.4814, 0.4318], ["Si", 0.7718, 0.7687, 0.4353], ["Si", 0.131, 0.3758, 0.3886], ["Si", 0.3814, 0.1214, 0.3926], ["Si", 0.1192, 0.8795, 0.393], ["Si", 0.3721, 0.6269, 0.3893], ["Si", 0.6218, 0.3779, 0.391], ["Si", 0.8722, 0.1309, 0.3916], ["Si", 0.6297, 0.8761, 0.3921], ["Si", 0.8797, 0.6142, 0.3978], ["Si", 0.0003, 0.2507, 0.3475], ["Si", 0.2502, 0.9994, 0.3489], ["Si", 0.997, 0.7469, 0.3496], ["Si", 0.2518, 0.5016, 0.3452], ["Si", 0.4997, 0.2496, 0.3472], ["Si", 0.7511, 0.0018, 0.3471], ["Si", 0.502, 0.7527, 0.348], ["Si", 0.7528, 0.5013, 0.3492], ["Si", 0.125, 0.125, 0.3037], ["Si", 0.375, 0.375, 0.3037], ["Si", 0.125, 0.625, 0.3037], ["Si", 0.375, 0.875, 0.3037], ["Si", 0.625, 0.125, 0.3037], ["Si", 0.875, 0.375, 0.3037], ["Si", 0.625, 0.625, 0.3037], ["Si", 0.875, 0.875, 0.3037], ["Si", 0.0, 0.0, 0.2604], ["Si", 0.25, 0.25, 0.2604], ["Si", 0.0, 0.5, 0.2604], ["Si", 0.25, 0.75, 0.2604], ["Si", 0.5, 0.0, 0.2604], ["Si", 0.75, 0.25, 0.2604], ["Si", 0.5, 0.5, 0.2604], ["Si", 0.75, 0.75, 0.2604], ["Si", 0.125, 0.375, 0.217], ["Si", 0.375, 0.125, 0.217], ["Si", 0.125, 0.875, 0.217], ["Si", 0.375, 0.625, 0.217], ["Si", 0.625, 0.375, 0.217], ["Si", 0.875, 0.125, 0.217], ["Si", 0.625, 0.875, 0.217], ["Si", 0.875, 0.625, 0.217], ["Si", 0.0, 0.25, 0.1736], ["Si", 0.25, 0.0, 0.1736], ["Si", 0.0, 0.75, 0.1736], ["Si", 0.25, 0.5, 0.1736], ["Si", 0.5, 0.25, 0.1736], ["Si", 0.75, 0.0, 0.1736], ["Si", 0.5, 0.75, 0.1736], ["Si", 0.75, 0.5, 0.1736], ["Si", 0.125, 0.125, 0.1302], ["Si", 0.375, 0.375, 0.1302], ["Si", 0.125, 0.625, 0.1302], ["Si", 0.375, 0.875, 0.1302], ["Si", 0.625, 0.125, 0.1302], ["Si", 0.875, 0.375, 0.1302], ["Si", 0.625, 0.625, 0.1302], ["Si", 0.875, 0.875, 0.1302], ["Si", 0.997, 0.0, 0.0861], ["Si", 0.25, 0.2489, 0.0856], ["Si", 0.0012, 0.4936, 0.0856], ["Si", 0.2489, 0.753, 0.0868], ["Si", 0.5006, 0.9971, 0.0855], ["Si", 0.7521, 0.2522, 0.0862], ["Si", 0.4981, 0.5018, 0.0866], ["Si", 0.7498, 0.7527, 0.0859], ["Si", 0.1262, 0.3693, 0.0391], ["Si", 0.3694, 0.1169, 0.0423], ["Si", 0.119, 0.8721, 0.0428], ["Si", 0.3771, 0.6329, 0.0434], ["Si", 0.6244, 0.3771, 0.0436], ["Si", 0.8766, 0.128, 0.0413], ["Si", 0.6284, 0.8778, 0.0395], ["Si", 0.8724, 0.6205, 0.0443], ["Si", 0.0236, 0.2188, 0.9951], ["Si", 0.2269, 0.0063, 0.9982], ["Si", 0.0169, 0.7206, 0.0019], ["Si", 0.2336, 0.5263, 0.0024], ["Si", 0.5151, 0.23, 0.0044], ["Si", 0.7288, 0.0321, 0.9978], ["Si", 0.5185, 0.7353, 0.9974], ["Si", 0.7243, 0.5257, 0.0005], ["O", 0.1325, 0.6234, 0.4502], ["O", 0.7401, 0.2576, 0.9018], ["O", 0.3737, 0.3757, 0.4468], ["Ti", 0.2917, 0.4347, 0.6006], ["O", 0.5058, 0.8662, 0.8573], ["O", 0.9981, 0.499, 0.7014], ["O", 0.1356, 0.3996, 0.6273], ["O", 0.6059, 0.3617, 0.5411], ["Ti", 0.1469, 0.7313, 0.8346], ["O", 0.343, 0.1781, 0.7006], ["O", 0.2422, 0.2695, 0.9163], ["O", 0.6475, 0.1903, 0.6679], ["Hf", 0.0748, 0.8803, 0.7249], ["O", 0.7805, 0.011, 0.9489], ["Ti", 0.7733, 0.8849, 0.7505], ["O", 0.7857, 0.3116, 0.4769], ["O", 0.3975, 0.3353, 0.6263], ["O", 0.1255, 0.6228, 0.989], ["O", 0.321, 0.8693, 0.6299], ["O", 0.2674, 0.7803, 0.867], ["O", 0.0872, 0.6017, 0.8766], ["O", 0.7738, 0.4866, 0.953], ["O", 0.2972, 0.7952, 0.4703], ["O", 0.1465, 0.732, 0.7012], ["O", 0.1675, 0.5645, 0.8003], ["Ti", 0.1553, 0.4676, 0.851], ["O", 0.9791, 0.2495, 0.9466], ["Ti", 0.3693, 0.8814, 0.5124], ["O", 0.5273, 0.3673, 0.7033], ["O", 0.4704, 0.9217, 0.6999], ["O", 0.097, 0.7508, 0.6144], ["Hf", 0.681, 0.8534, 0.8408], ["O", 0.413, 0.5422, 0.5686], ["O", 0.4731, 0.7835, 0.9507], ["O", 0.4814, 0.9683, 0.4799], ["O", 0.7928, 0.1933, 0.5551], ["O", 0.9182, 0.6498, 0.6492], ["Ti", 0.6048, 0.851, 0.668], ["Hf", 0.0718, 0.2176, 0.6252], ["O", 0.9105, 0.7768, 0.7391], ["Hf", 0.484, 0.404, 0.8313], ["O", 0.7167, 0.7316, 0.4823], ["O", 0.0443, 0.2103, 0.557], ["Hf", 0.3952, 0.7161, 0.5974], ["O", 0.662, 0.0422, 0.8589], ["O", 0.0126, 0.8182, 0.8604], ["O", 0.9745, 0.9085, 0.669], ["Ti", 0.5418, 0.51, 0.5333], ["O", 0.6185, 0.6264, 0.988], ["Hf", 0.7124, 0.4309, 0.897], ["O", 0.8379, 0.5474, 0.8673], ["O", 0.1403, 0.3161, 0.7638], ["Ti", 0.4716, 0.2361, 0.6673], ["O", 0.0327, 0.4262, 0.4848], ["Hf", 0.8512, 0.6167, 0.7126], ["O", 0.8444, 0.4552, 0.5763], ["O", 0.7284, 0.6964, 0.807], ["Ti", 0.3532, 0.6022, 0.7451], ["Ti", 0.7731, 0.0916, 0.6646], ["O", 0.0539, 0.0585, 0.7637], ["O", 0.956, 0.753, 0.9557], ["Ti", 0.3667, 0.3758, 0.9241], ["O", 0.6688, 0.4317, 0.828], ["Ti", 0.7846, 0.5812, 0.6055], ["O", 0.2383, 0.3803, 0.5477], ["Ti", 0.771, 0.3379, 0.5351], ["O", 0.0587, 0.3371, 0.8566], ["Hf", 0.1881, 0.9175, 0.5849], ["O", 0.6092, 0.8863, 0.7748], ["O", 0.2029, 0.2268, 0.4743], ["Ti", 0.4854, 0.0638, 0.8444], ["Hf", 0.3766, 0.8748, 0.9077], ["O", 0.1131, 0.8398, 0.79], ["Hf", 0.0176, 0.9847, 0.8236], ["O", 0.1468, 0.0642, 0.8567], ["O", 0.3573, 0.7567, 0.769], ["O", 0.8333, 0.9295, 0.8043], ["O", 0.405, 0.0538, 0.8921], ["O", 0.8772, 0.8717, 0.4457], ["Ti", 0.1236, 0.3098, 0.5155], ["O", 0.5276, 0.4377, 0.8948], ["O", 0.7106, 0.9523, 0.639], ["Ti", 0.5949, 0.5108, 0.702], ["O", 0.2702, 0.9387, 0.9548], ["O", 0.2715, 0.9977, 0.5366], ["Ti", 0.7762, 0.0988, 0.8988], ["O", 0.453, 0.0897, 0.636], ["O", 0.5012, 0.8037, 0.5468], ["O", 0.3975, 0.0158, 0.7939], ["O", 0.6335, 0.1321, 0.4498], ["O", 0.7867, 0.0202, 0.7199], ["Ti", 0.0921, 0.4685, 0.752], ["Hf", 0.9101, 0.058, 0.5391], ["O", 0.2726, 0.7736, 0.5552], ["O", 0.4606, 0.2921, 0.9612], ["O", 0.6581, 0.6031, 0.5611], ["O", 0.769, 0.9502, 0.534], ["O", 0.7137, 0.536, 0.6588], ["Hf", 0.9206, 0.6999, 0.898], ["O", 0.5566, 0.746, 0.6289], ["Hf", 0.1177, 0.5982, 0.6605], ["O", 0.7689, 0.7914, 0.8898], ["Ti", 0.3323, 0.0155, 0.6637], ["O", 0.4318, 0.5002, 0.7801], ["O", 0.5227, 0.54, 0.4771], ["O", 0.9216, 0.0895, 0.8713], ["Ti", 0.1701, 0.1607, 0.7332], ["O", 0.9293, 0.5371, 0.7755], ["O", 0.1258, 0.1106, 0.9828], ["O", 0.2226, 0.9892, 0.7129], ["O", 0.1943, 0.0749, 0.6251], ["Ti", 0.7843, 0.546, 0.8071], ["O", 0.8183, 0.7455, 0.5856], ["O", 0.4672, 0.6213, 0.7039], ["Ti", 0.4456, 0.8964, 0.7596], ["O", 0.7121, 0.5278, 0.7442], ["O", 0.0872, 0.2064, 0.69], ["Hf", 0.0875, 0.1965, 0.896], ["O", 0.6176, 0.1303, 0.9885], ["O", 0.2988, 0.4921, 0.9565], ["Hf", 0.6865, 0.794, 0.5395], ["O", 0.2233, 0.5174, 0.7169], ["O", 0.9031, 0.1612, 0.6347], ["O", 0.2828, 0.591, 0.63], ["O", 0.7059, 0.7657, 0.704], ["O", 0.9888, 0.0487, 0.4828], ["O", 0.4822, 0.2284, 0.8303], ["O", 0.3171, 0.439, 0.862], ["Ti", 0.9483, 0.8175, 0.6223], ["O", 0.9999, 0.9422, 0.579]]}, "definitions": "The barrier for holes is the channel's valence edge less the insulator's, and that for electrons is the insulator's conduction edge less the channel's. By our own rule, the glass's valence edge passes over one filled level for every 20 anions, which in oxides usually puts it 0.2 to 0.7 eV under the highest, and with nitrogen can put it further. Its conduction edge passes over up to as many empty levels that are spread over fewer than ten atoms.", "run_times": ["r²SCAN and HSE06 on the channel's crystal in our DFT code (8 atoms): 26 s on 16 vCPUs (Intel Xeon).", "melt, quench and vibrations of the glass with PET-MAD, 6 runs (105 atoms): 894 to 1,101 s each on 4 vCPUs (Intel Xeon).", "r²SCAN relaxation of the glass in our DFT code, 6 runs (105 atoms): 194 to 494 s each on 16 vCPUs (AMD EPYC).", "levels of the glass in our DFT code, once with HSE06 and twice with dielectric-dependent PBE0, 6 runs (105 atoms): 345 to 821 s each on 16 vCPUs (AMD EPYC, Intel Xeon).", "melt and quench of the insulator on the channel with PET-MAD, 10 runs (218 atoms): 534 to 1,273 s each on 16 vCPUs (AMD EPYC, Intel Xeon).", "r²SCAN relaxation of the stack in our DFT code, 10 runs (218 atoms): 146 to 523 s each on 16 vCPUs (AMD EPYC, Intel Xeon)."]}